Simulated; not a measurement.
{"formula": "BaSr3Ti4O12", "space_group": "P4/mmm", "property": "barrier to an ion's migration", "of": {"ion": "O", "charge": -2, "mechanism": "vacancy", "path": "the easiest that leads in all three directions"}, "method": {"name": "r²SCAN in a supercell, on paths from nudged elastic bands in the learned potential PET-MAD", "program": "The DFT code, with UPET 0.3.1 and ASE 3.30 for the paths", "known_error": "For doubly charged ions in crystals without moments we have compared only four barriers with measurements, which plain r²SCAN missed by 0.1 to 0.3 eV, three of them too low."}, "notes": ["The barrier is the least energy, above the lowest form of one isolated vacancy, at which the hops that were found join into one network in three directions. The energy to make the vacancy, its binding to other defects, and zero-point motion are left out.", "The supercell has 80 atoms and repeats every 7.9 Å, with the crystal's lattice held. The vacancy is made by removing O²⁻, against a uniform background charge, so no polaron goes with it.", "The potential's own figures come from structures that the learned potential PET-MAD relaxed and DFT didn't. The potential was trained on r²SCAN, and has no notion of charge.", "Within one search, any second potential only recalculates the energies, with no atom moved, and its figures aren't given here.", "An element's sites are numbered in the order in which the structure lists them.", "The search follows a limited number of forms and hops, and can miss a lower path.", "Fixed settings of the search for hops, unless a run says otherwise: BFGS relaxes the defect's forms to 0.015 eV/Å or for 150 steps, whichever comes first. Each hop is first relaxed halfway along, in up to 5 of the roomiest ways past the atoms in between. Only hops that may bear on a barrier, and a few more, get a band, by one of those ways. Another way gets one only if its middle lies below that band's top, so a lower way can be missed. A band starts with 5 to 9 images between its ends, and has springs of 1 eV/Å² and the improved tangent. FIRE moves it to 0.3 eV/Å or for 25 steps, and then, with its top image climbing and looser limits for the others, to 0.04 eV/Å or for 80 steps. A band that passes a resting place is split there. A top image that hasn't settled is then moved on its own, by BFGS. A hop is given up if its ends relax to other places, if over 0.12 eV/Å is left on its top image, or if an atom jumps over 2.2 Å between images. In a larger cell BFGS relaxes each form and saddle to 0.01 eV/Å or for 110 steps, with a saddle kept from moving along its unstable mode, or along its band if none is found. It counts as lost there if its fastest atom's distance to one of its 4 nearest neighbours changes by over 0.3 Å. Any band still running 120 minutes into the search is stopped, and so is any relaxation at 180 minutes.", "Fixed settings of the denser bands in PET-MAD: up to 12 hops that still have no saddle, and may decide the easiest path or the barrier that was asked for, get such bands from two starts, and keep the lower. Those have 7 to 35 images between their ends, whatever number the run has set, and springs of 5 eV/Å². FIRE moves them whole for up to 250 steps, and only then do their top images climb, by BFGS. They are given up 220 minutes into the search, and in this potential the search's other two limits on time are 180 minutes longer than usual.", "Fixed settings of DFT's correction of a hop: it takes up to 10 quasi-Newton steps, which start from the potential's force constants and move no atom over 0.2 Å. They end once the next is predicted to change the energy by under 0.02 eV, or 0.06 after the last that is allowed, and that change is added. A saddle whose first forces reach 0.15 eV/Å (rms) is also tested by a step off it, if any step is left.", "The remaining notes are on the crystal's structure and ground state.", "The gap in r²SCAN is typically 20 to 30% too narrow, by our tests."], "caution": "Some of these results are doubtful; see the notes after them.", "structure": {"cell": {"a": 3.929, "c": 15.716}, "sites": [["Ba", "1a", 0, 0, 0], ["Sr", "1b", 0, 0, 0.5], ["Sr", "2g", 0, 0, 0.2524], ["Ti", "2h", 0.5, 0.5, 0.1288], ["Ti", "2h", 0.5, 0.5, 0.3762], ["O", "1c", 0.5, 0.5, 0], ["O", "1d", 0.5, 0.5, 0.5], ["O", "2h", 0.5, 0.5, 0.2522], ["O", "4i", 0, 0.5, 0.1305], ["O", "4i", 0, 0.5, 0.3762]], "relaxed_in": "r²SCAN", "starting_structure": "a calculated one from the Materials Project"}, "values": {"barrier_in_all_three_directions_eV": 1.11, "hops_calculated_in_DFT": [{"between": "O2 and O5", "length_Å": 2.76, "direction": "in the ac plane", "saddle_above_the_lowest_form_eV": 0.75}, {"between": "O3 and O4", "length_Å": 2.74, "direction": "in the ac plane", "saddle_above_the_lowest_form_eV": 0.81}, {"between": "O1 and O4", "length_Å": 2.84, "direction": "in the ac plane", "saddle_above_the_lowest_form_eV": 1.11}], "energy_above_the_lowest_form_eV": {"O3": 0.0, "O2": 0.17, "O5": 0.33, "O1": 0.38, "O4": 0.4}, "neighbours_of_the_moving_ion": {"at_the_limiting_saddle": "1 Ti at 1.75 Å and 2 Ba at 2.47 Å", "nearest_other_atom_there": "O at 2.62 Å", "nearest_Ti_there_had_they_not_moved": "1.53 Å", "nearest_Ti_when_it_is_on_its_lattice_site": "2 at 1.96 Å"}, "by_the_learned_potential_alone": {"barrier_in_all_three_directions_without_size_correction_eV": null, "energies_along_the_limiting_hop_without_size_correction_eV": [0.29, 0.45, 0.96, 1.25, 1.06, 0.64, 0.4], "limiting_hop_bows_by_Å": 0.2}}, "ground_state": {"method": "r²SCAN", "program": "dft", "energy_above_hull_meV_per_atom": 4, "magnetic_order": "none"}, "notes_on_the_results": {"notes": ["In PET-MAD the perfect supercell is slightly unstable: relaxed from small random shifts, its atoms end up to 0.11 Å from their sites, and its energy falls by 1.2 meV per atom, or 0.09 eV in all. The hops are those of the distorted supercell, with one of each kind standing for the rest.", "As the potential relaxes it in this supercell, without DFT, the vacancy is lowest at O3. It is 0.06 eV higher at O2, 0.29 eV higher at O5, 0.29 eV higher at O1 and 0.40 eV higher at O4.", "For 2 of the other forms, DFT's energy is that of a structure which the potential relaxed and DFT didn't, since DFT's forces on it were already small. The path also needs 1 other kind of hop, with a lower saddle, which this calculation left to the potential.", "The barrier isn't corrected for the strain between the defect and its periodic copies, which is often worth 0.1 eV. The potential's correction, from a cell of 320 atoms (15.7 Å), wasn't applied, since its energies shift there against each other by up to 0.34 eV, which is more than strain would explain, so the cell's size may matter more than usual. With the larger cell's energies, the potential's own barrier would go from 1.25 to 1.06 eV. No elastic band was run there, and its forms and saddles were only relaxed again, so one of them may have turned into another.", "On the potential's vacancy and saddle, r²SCAN found forces of 0.07 eV/Å (rms). Relaxing them in r²SCAN moved atoms by up to 0.07 Å. That took 3 steps for the vacancy and 5 steps for the saddle.", "Of 18 candidate hops, the potential has a finished band for 7. The search dropped 2 of the 18 beforehand, for lying over about 8 eV halfway or for sliding to another resting place. With no correction for the cell's size, it has the limiting hop's top at 1.25 eV. The lowest hops that this calculation left to the potential are one from O3 to O5, of 2.77 Å in the ac plane, with its top at 0.68 eV; one from O5 to O5, of 2.78 Å along ⟨110⟩, at 1.03 eV; one from O4 to O4, of 2.78 Å along ⟨110⟩, at 1.36 eV. Those with no finished band include one from O3 to O3, of 3.93 Å along a, whose roughly relaxed middle lies at 2.78 eV.", "The easiest path, which crosses the crystal in the ab plane, takes 0.67 eV, by a calculation that rests partly on structures which only the potential relaxed.", "The potential's own barrier has no value, since the vacancy's forms shift against each other by 0.33 eV between supercells of 80 and 320 atoms. Taken as they stand, its energies give 1.25 eV in this supercell."]}, "run_times": {"this_property": ["The learned potential PET-MAD, relaxations and nudged elastic bands for a vacancy's hops, then single points of the smaller cell in PET-OMat (79 atoms, at least 7 paths, minima and saddles relaxed again with 319 atoms): 24 min on 16 vCPUs (AMD EPYC).", "The learned potential PET-MAD, finite-difference Hessian to precondition DFT's steps, 8 runs (79 atoms): 78 s to 1.9 min each on 4 vCPUs (AMD EPYC), summing to 14 min.", "r²SCAN single point, 26 runs (79 atoms, 1 k-point, charged cell): 24 to 32 s each on 4 vCPUs (AMD EPYC), summing to 11 min.", "Together these used 8.0 vCPU-hours."]}}